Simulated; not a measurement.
{"formula": "La5Si2P2", "space_group": "Cmce", "property": "plasma frequency and Fermi velocity", "method": {"name": "r²SCAN+rVV10", "program": "The DFT code and BoltzTraP2 26.3.1", "known_error": "In our tests on 28 metals, its plasma frequencies missed the measured ones by 13% in the median and were mostly too high, most of all in the magnets Fe and FeSn, at 1.7 and 2.6 times the measured."}, "notes": ["BoltzTraP2 interpolated the bands from 1332 irreducible k-points. The sums over the Fermi surface are at 300 K, without spin–orbit coupling. The plasma frequency is Drude's, unscreened. All electrons are taken to have one mean free path λ, which isn't calculated. Correlations that make electrons heavier are left out.", "These are the figures of the magnetic order that is given, and can change much with that order."], "caution": "The crystal's structure or ground state is in some doubt; see the notes after the results.", "structure": {"cell": {"a": 15.098, "b": 7.925, "c": 8.039}, "sites": [["La", "4a", 0, 0, 0], ["La", "16g", 0.1428, 0.1762, 0.3305], ["Si", "8f", 0, 0.1107, 0.6109], ["P", "8d", 0.2, 0, 0]], "relaxed_in": "r²SCAN+rVV10", "starting_structure": "a calculated one from the Alexandria database"}, "values": {"plasma_frequency_eV": 1.83, "rms_fermi_velocity_1e5_m_per_s": 2.01, "resistivity_times_mean_free_path_1e-16_ohm_m2": 31.6, "lowest_plasma_frequency_eV": 1.66, "highest_plasma_frequency_eV": 1.97, "resistivity_times_mean_free_path_along_best_axis_1e-16_ohm_m2": 27.6, "resistivity_times_mean_free_path_along_worst_axis_1e-16_ohm_m2": 38.0, "spin_polarisation_of_current_percent": 16}, "ground_state": {"method": "r²SCAN+rVV10", "program": "dft", "energy_above_hull_meV_per_atom": 14, "magnetic_order": "ferromagnetic", "kind_of_order_is_decided_in_this_method": false}, "notes_on_the_results": {"notes": ["The plasma frequency is 1.97 eV along b, 1.87 along a and 1.66 along c, with a root mean square of 1.83.", "The resistivity times λ is 27.6 × 10⁻¹⁶ Ω m² along b, 30.9 along a and 38.0 along c, with a harmonic mean of 31.6.", "The mean plasma frequency is 1.40 eV for the majority spin and 1.19 eV for the minority spin, which add in squares. In these sums the two spins have 0.34 and 0.51 states per eV and atom, with root-mean-square velocities of 2.41 and 1.69 × 10⁵ m/s. With one relaxation time, the current's spin polarisation is 16%, in favour of the majority spin.", "The remaining notes are on the crystal's structure and ground state.", "The magnetic order is undecided, since the lowest states are too close to rank with confidence. DFT often gives a metal weak moments that the real one lacks, so this one's may not be real."]}, "run_times": {"this_property": ["r²SCAN+rVV10 single point with band energies, 11 runs (18 atoms, 200 k-points, spin-polarised): from 43 s (bands at 36 k-points) to 2.5 min (bands at 320 k-points) on 16 vCPUs (AMD EPYC), summing to 21 min.", "BoltzTraP2, band interpolation and Boltzmann transport, 5 runs (18 atoms): from 4 s (18 bands, 36 irreducible k-points) to 15 s (19 bands, 1,332 irreducible k-points) on 4 vCPUs (AMD EPYC), summing to 33 s.", "Together these used 5.8 vCPU-hours."]}}